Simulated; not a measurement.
{"formula": "CoMnCrO4", "space_group": "P4_122", "property": "a calculation that gave no result", "of": {"calculation": "magnetocrystalline anisotropy", "settings": {"functional": "r2SCAN", "self-consistent": false}}, "method": {"name": "magnetocrystalline anisotropy, for the crystal as relaxed in r²SCAN+U (U = 2.3 eV on Co, 1.7 eV on Mn and 1 eV on Cr)", "program": "dft"}, "notes": ["The remaining notes are on the crystal's structure and ground state.", "In our tests on oxides, the gap in r²SCAN with a U missed measured ones by 0.5 eV on average, and was about as often too wide as too narrow.", "r²SCAN+U can choose the wrong magnetic order, or give one to a crystal that really has none."], "structure": {"cell": {"a": 5.831, "c": 8.71}, "sites": [["Co", "4c", 0.2479, 0.2479, 0.375], ["Mn", "4a", 0, 0.252, 0], ["Cr", "4b", 0.5, 0.2507, 0], ["O", "8d", 0.0291, 0.247, 0.7519], ["O", "8d", 0.2476, 0.4813, 0.9826]], "relaxed_in": "r²SCAN+U (U = 2.3 eV on Co, 1.7 eV on Mn and 1 eV on Cr)", "starting_structure": "a calculated one from the Open Quantum Materials Database"}, "ground_state": {"method": "r²SCAN+U", "program": "dft", "energy_above_hull_meV_per_atom": 18, "magnetic_order": "ferrimagnetic"}, "notes_on_the_results": {"notes": ["The anisotropy is not settled, since the spins' response to spin–orbit coupling comes out unstable. An unstable response may be the method's fault, or the calculated collinear order may be no minimum."]}, "run_times": {"this_calculation": ["r²SCAN single point with force-theorem magnetic anisotropy, stopped by an error, 3 runs (28 atoms, 75 k-points, spin-polarised): 79 s to 2.4 min each on 16 vCPUs (AMD EPYC), summing to 5.2 min."]}}